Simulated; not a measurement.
{"formula": "AgBi2CuO2Se2", "space_group": "P-4m2", "property": "piezoelectric response", "method": {"name": "r²SCAN, from the Berry phases and stresses of strained cells, the Born charges and the vibrations at Γ, at 0 K", "program": "dft", "known_error": "In our tests of r²SCAN on three crystals like wurtzite, d₃₃ was 2 to 20% from the measured one, and a soft crystal's coefficients, or those whose electrons' and atoms' parts largely cancel, can be much further off."}, "notes": ["The values leave out spin–orbit coupling.", "The remaining notes are on the crystal's structure and ground state.", "r²SCAN binds monovalent Cu in oxides too weakly against divalent Cu and the metal, by about 0.1 eV for each Cu atom in our test against measurement. So it makes Cu₂O unstable against CuO and Cu, though the real one is stable.", "The ground state's two gaps alone don't show whether spin–orbit coupling has inverted the bands.", "r²SCAN puts Cu's and Ag's filled d levels too high, so such a compound's gap is typically 0.6 to 1.1 eV too narrow, and can close.", "With spin–orbit coupling a gap in r²SCAN is usually too narrow, unless the bands are inverted, so it needn't be nearer the real one than the gap without."], "values": {"largest_longitudinal_e_C_per_m2": null, "largest_longitudinal_d_pC_per_N": null, "largest_shear_d_pC_per_N": null, "size_of_hydrostatic_d_pC_per_N": null, "largest_longitudinal_g_mV_m_per_N": null, "largest_thickness_coupling_k2_percent": null, "largest_shear_thickness_coupling_k2_percent": null, "largest_clamped_film_e31f_C_per_m2": null, "largest_harvesting_figure_GPa": null, "e_C_per_m2": null, "d_pC_per_N": null}, "structure": {"cell": {"a": 3.949, "c": 9.36}, "sites": [["Ag", "1a", 0, 0, 0], ["Bi", "2g", 0, 0.5, 0.367], ["Cu", "1b", 0.5, 0.5, 0], ["O", "1c", 0.5, 0.5, 0.5], ["O", "1d", 0, 0, 0.5], ["Se", "2g", 0, 0.5, 0.8104]], "relaxed_in": "r²SCAN", "starting_structure": "a calculated one from the Open Quantum Materials Database"}, "ground_state": {"method": "r²SCAN", "program": "dft", "energy_above_hull_meV_per_atom": 27, "magnetic_order": "none"}, "notes_on_the_results": {"notes": ["No reliable coefficients were found. A vibration at Γ is imaginary, at 46i cm⁻¹, so in r²SCAN the crystal would distort, unless zero-point motion or heat holds it. The response to a strain is given only at a minimum. That vibration's kinetic energy is 64% Se, 16% Ag and 15% Cu. Moving the atoms along the vibration at 46i cm⁻¹ would lower the space group to Pm or C2, or further, depending on how its components are combined."]}, "run_times": {"this_property": ["r²SCAN DFPT Γ-point phonons, permittivity and Born charges with their ground state (8 atoms, 144 k-points, 486-point k-mesh for the density and further k-points of its own for the field's response): 6.6 min on 16 vCPUs (Intel Xeon)."]}}